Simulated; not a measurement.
{"formula": "CrOCl", "space_group": "Pmmn", "property": "relaxed structure and ground state", "method": {"name": "revPBE", "program": "dft", "in_general": "The crystal is relaxed with density functional theory in a plane-wave PAW code, using revPBE, a GGA functional, with spin. DFT starts from a learned potential's guess (PET-MAD or PET-OMat) where that lies near the starting structure, and from the starting structure too where the guess goes far. A few collinear magnetic orders are tried wherever a moment survives, and the relaxation keeps the starting symmetry unless such an order lowers it. All this is at 0 K, for perfectly ordered crystals, without zero-point energy, spin–orbit coupling, a Hubbard U or long-range dispersion forces."}, "caution": "Some of these results are doubtful; see the notes after them.", "structure": {"origin_choice": 2, "cell": {"a": 3.236, "b": 3.914, "c": 10.108}, "sites": [["Cr", "2a", 0.25, 0.25, 0.0848], ["O", "2b", 0.25, 0.75, 0.0402], ["Cl", "2b", 0.25, 0.75, 0.7462]], "relaxed_in": "revPBE", "starting_structure": "a calculated one from the Materials Project", "before_relaxation": {"space_group": "Pmmn", "origin_choice": 2, "cell": {"a": 3.19, "b": 3.867, "c": 7.952}, "sites": [["Cr", "2a", 0.25, 0.25, 0.106], ["O", "2b", 0.25, 0.75, 0.0522], ["Cl", "2b", 0.25, 0.75, 0.6814]]}}, "values": {"volume_Å3_per_atom": 21.34, "density_g_per_cm3": 2.68, "formation_energy_eV_per_atom": -1.513, "band_gap_eV": 0.72, "least_direct_gap_eV": 0.83, "magnetic_order": "ferromagnetic", "net_spin_moment_μB_per_formula_unit": 3.0, "largest_atomic_spin_moment_μB": 2.45}, "notes_on_the_results": {"notes": ["Relaxed CrOCl: space group Pmmn, 6 atoms in the primitive cell, 21.34 Å³ per atom, 2.68 g/cm³", "Neighbours: Cr has 4 O (2 at 2.01 and 2 at 2.05 Å) and 2 Cl at 2.35 Å [CrO₄Cl₂ octahedron, angles 82 to 104°]. O has 4 Cr (2 at 2.01 and 2 at 2.05 Å). Cl has 2 Cr at 2.35 Å (87° apart). The shortest Cr–Cr distance is 3.06 Å.", "The strongest bonds, judged by their lengths, form layers, and the shortest contact between those is Cl–Cl at 5.59 Å.", "DFT ends in this structure from a learned potential's guess, which lay near the starting structure.", "Formation energy: −1.513 eV per atom, from antiferromagnetic bcc Cr (space group Im-3m), O₂ molecules and Cl₂ molecules.", "Magnetism: undecided, since the lowest states are too close to rank with confidence. One has opposed spins and no net moment, and the results here are for another, which is ferromagnetic, with a net moment of 3.00 μB per formula unit (μ₀M = 0.546 T). The pairs that O bridges at over 140° are Cr–O–Cr at 3.91 Å (154°). The moments within atomic spheres, whose radii are about 0.4 of each atom's shortest bond and so grow with it, are Cr 2.45 μB.", "This is the lowest state found from 14 collinear starts. On the structure relaxed from parallel spins, rougher runs with fewer k-points give the states these energies in meV per Cr, by the share of Cr–Cr pairs that are opposed: parallel, 0; none at 3.06 Å, none at 3.91 Å and all at 8.77 Å, 0.0; half at 3.06 Å, none at 3.91 Å and half at 8.77 Å, +2.9; all at 3.06 Å, none at 3.91 Å and none at 8.77 Å, +7.9; half at 3.06 Å, all at 3.91 Å and half at 8.77 Å, +34. The gap depends on the order: in revPBE and on the same k-points, the other state, with opposed spins and no net moment, has a gap that is 0.51 eV wider. The list leaves out further states, from +7.9 up.", "By our own fit to the orders' energies, the couplings compete. So a non-collinear order, which this search leaves out, may be lower.", "Band gap (revPBE): 0.72 eV, indirect, from the zone-boundary point k = (0, 0, 0.5) to a point near k = (0.3, 0, 0.5). Both edges belong to the majority spin. The least direct gap within one spin is 0.83 eV, at the zone-boundary point k = (0, 0, 0.5). Here k is in the reciprocal axes of the conventional cell."], "on_the_method": {"caveats": ["By our own fit to the orders' energies, the couplings compete. So a non-collinear order, which this search leaves out, may be lower.", "Its layers, chains or molecules are all but unbound in this functional, so its volume probably depends on where the relaxation stopped."]}}, "run_times": {"this_calculation": ["revPBE single point, 20 runs: from 3 s (6 atoms, 100 k-points, light settings) to 10 s (24 atoms, 32 k-points, spin-polarised, light settings) on 4 vCPUs (AMD EPYC), summing to 1.7 min.", "revPBE relaxation, 3 runs (6 atoms, spin-polarised): from 7 s (140 k-points, 2 steps) to 21 s (180 k-points, 11 steps) on 4 vCPUs (AMD EPYC), summing to 40 s.", "revPBE relaxation, 4 runs (spin-polarised): from 4 s (6 atoms, 288 k-points, 2 steps) to 7 s (6 atoms, 288 k-points, 3 steps) on 16 vCPUs (AMD EPYC), summing to 21 s.", "revPBE single point with band energies, 3 runs (6 atoms, 288 k-points, spin-polarised): from 7 s (bands at 11 k-points) to 12 s (bands at 185 k-points) on 4 vCPUs (AMD EPYC), summing to 26 s.", "Together these used 17 vCPU-minutes."]}}